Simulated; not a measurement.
{"formula": "Y3Fe5O12", "space_group": "Ia-3d", "property": "the electronic and static permittivities, Born charges and optical vibrations at Γ", "method": {"name": "the dielectric response, starting from the crystal as relaxed in revPBE", "program": "our DFT code", "run_in": "revPBE", "as_run": ["Our DFT code calculated the response to a field and the vibrations at Γ by perturbation theory in revPBE, for the relaxed crystal, in its magnetic order."], "by_quantity": ["birefringence: revPBE, of the electrons alone, at long wavelengths; in size", "refractive index: revPBE, of the electrons alone, at long wavelengths"], "in_general": "Perturbation theory gives the electronic permittivity and, except in most magnets, the Born charges. Where it can't take the ground state's functional, another stands in. Harmonic vibrations give the ions' part. Against measurements, r²SCAN's electronic permittivity was typically 5% off (HSE06's 2%), at worst 31% high or 66% low, and the top frequency 3%. Across 120 crystals, r²SCAN's static permittivity was typically 4% off below 20, and 21% above. Our DFT code gives the electrons' response and force constants. A repeat uses VASP. Our own scripts take slopes where runs give only forces or Berry phases, impose symmetry and sum rules, find the modes, and apply Gonze and Lee's formulas.", "caveats": ["In our tests r²SCAN's ε∞ was 7% above measurement in GaAs, but 29% in Cu₂O, whose band edge has d states."]}, "notes": ["Our DFT code calculated the response to a field and the vibrations at Γ by perturbation theory in revPBE, for the relaxed crystal, in its magnetic order."], "caution": "Some of these results are doubtful; see the notes after them.", "structure": {"cell": {"a": 12.511}, "sites": [["Y", "24c", 0.125, 0, 0.25], ["Fe", "16a", 0, 0, 0], ["Fe", "24d", 0.375, 0, 0.25], ["O", "96h", 0.0269, 0.0559, 0.6509]], "relaxed_in": "revPBE", "starting_structure": "a measured one from the Crystallography Open Database"}, "values": {"electronic_permittivity": 8.66, "static_permittivity": 29.5, "refractive_index": 2.943, "birefringence": 0, "lowest_optical_vibration_at_Γ_in_cm⁻¹": 77, "highest_vibration_at_Γ_without_the_longitudinal_shift_in_cm⁻¹": 651, "highest_vibration_at_Γ_with_the_longitudinal_shift_in_cm⁻¹": 651}, "notes_on_the_results": {"notes": ["Electronic permittivity ε∞, with the ions held: 8.66. Well below the gap and above the vibrations, the mean gives a refractive index of 2.943. In revPBE, whose gaps are usually too narrow, the least direct gap is only 0.83 eV, so the index and the figures that follow from it may be too large. In our tests r²SCAN's ε∞ was 7% above measurement in GaAs, but 29% in Cu₂O, whose band edge has d states.", "Born charges in e, as means over directions: Y +3.95, Fe1 +5.01, Fe2 +2.65 (principal values +2.17, +2.17 and +3.61), O −2.49 (principal values −3.48, −2.08 and −1.90).", "Static permittivity, with the ions free and the cell held: 29.5. Of the 20.9 that the ions add to the mean, 3.97 comes from the vibration at 265 cm⁻¹ (kinetic energy 83% O and 11% Fe), 3.38 from that at 220 cm⁻¹ (78% Fe and 17% O) and 2.77 from that at 278 cm⁻¹ (76% O and 19% Fe). The lowest vibration that adds 0.1 or more is at 77 cm⁻¹ (61% Y and 32% Fe), and adds 1.08. The polar vibrations' mean frequency, weighted by what each adds and taken over inverse squares, is 157 cm⁻¹.", "Optical vibrations at Γ, without the longitudinal shift, run from 77 to 651 cm⁻¹, and number 237. The lowest one's kinetic energy is 61% Y and 32% Fe, and the highest one's 82% O and 18% Fe. With the field that a long polar wave brings, the polar vibrations reach 611 cm⁻¹ at most, so the highest frequency is still the 651 of one that isn't polar."], "on_the_method": {"caveats": ["In revPBE, whose gaps are usually too narrow, the least direct gap is only 0.83 eV, so the index and the figures that follow from it may be too large."]}}, "run_times": {"this_calculation": ["Our DFT code, revPBE DFPT Γ-point phonons, permittivity and Born charges with their ground state (80 atoms, 3×3×3 k-mesh, 4×4×4 k-mesh for the field's response in a reduced basis, spin-polarised): 66 min on 32 vCPUs (AMD EPYC)."]}}